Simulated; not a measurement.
{"material": "amorphous Ta₅₁Si₃₅Hf₁₄ oxide", "nominal_atomic_percent": {"Hf": 4.3, "O": 69.28, "Si": 10.75, "Ta": 15.67}, "how_its_cells_were_made": "The learned potential PET-MAD-S 1.6 cooled 6 melts of about 102 atoms (starting temperature 4300 to 4500 K) at 95 to 99 K/ps, with its pressure corrected to DFT's, to 45% of their starting temperature, and then to 300 K in a few ps. VASP, in r²SCAN+rVV10 without spin, then relaxed each glass's atoms and volume at 0 K. Springs kept the hot anions from pairing. So fast a quench leaves more disorder than a real glass has, and the composition may really crystallise or unmix.", "cell": "Number 3 of 6. One cell's values scatter about the glass's.", "atoms_in_the_cell": {"Hf": 5, "O": 72, "Si": 11, "Ta": 16}, "structure": {"method": "A learned potential's quench, last relaxed in r²SCAN+rVV10 by our DFT code.", "cubic_cell_side_angstrom": 11.344, "positions_angstrom": {"Hf": [[2.64, 4.16, 9.88], [4.3, 7.13, 0.07], [8.74, 3.31, 9.12], [0.05, 1.68, 8.21], [2.41, 2.47, 2.36]], "O": [[10.13, 0.13, 7.84], [10.59, 9.05, 10.11], [3.56, 3.67, 0.59], [8.13, 5.45, 5.13], [0.21, 9.3, 3.33], [1.29, 4.04, 2.61], [3.14, 10.73, 10.24], [4.48, 6.47, 4.23], [7.69, 1.7, 9.38], [1.1, 6.62, 3.06], [4.89, 3.56, 9.66], [10.82, 5.22, 6.69], [8.61, 5.0, 10.21], [0.12, 9.19, 7.46], [2.04, 5.33, 5.35], [9.03, 0.74, 0.06], [2.92, 8.23, 0.85], [5.56, 2.88, 7.16], [6.95, 10.89, 0.91], [7.97, 4.44, 7.57], [9.4, 6.1, 2.17], [0.07, 7.82, 0.9], [1.44, 6.68, 7.96], [2.15, 10.68, 5.57], [8.47, 2.71, 5.19], [8.97, 9.32, 4.04], [9.03, 9.19, 6.68], [1.21, 3.62, 8.28], [1.01, 4.36, 10.94], [9.9, 2.88, 7.51], [5.47, 0.22, 7.19], [5.67, 5.42, 6.23], [2.47, 8.0, 5.85], [3.19, 9.67, 7.79], [1.29, 10.4, 1.04], [3.38, 4.79, 7.82], [5.81, 1.53, 4.93], [4.56, 5.9, 1.61], [0.86, 1.98, 0.75], [8.19, 7.29, 8.81], [3.37, 1.12, 0.97], [3.48, 1.59, 6.09], [0.67, 0.47, 9.72], [10.47, 2.75, 10.1], [3.31, 5.95, 10.32], [6.08, 8.98, 7.61], [10.71, 10.71, 5.41], [7.11, 7.81, 5.33], [9.07, 7.31, 11.24], [0.98, 1.49, 6.51], [5.46, 0.57, 10.2], [10.06, 0.11, 2.97], [9.34, 9.55, 1.17], [2.78, 8.54, 3.35], [10.65, 6.5, 9.3], [1.93, 1.41, 3.95], [10.4, 4.42, 4.27], [5.83, 2.54, 0.87], [4.6, 8.6, 9.83], [6.39, 4.24, 3.57], [2.76, 2.06, 10.04], [4.11, 3.22, 3.09], [7.04, 10.35, 5.52], [1.96, 8.52, 9.75], [7.75, 1.46, 2.68], [7.42, 9.79, 9.71], [6.47, 7.38, 11.21], [10.4, 3.88, 1.29], [6.96, 4.8, 1.12], [6.86, 6.97, 2.83], [4.54, 9.63, 5.59], [5.74, 6.29, 8.8]], "Si": [[11.31, 3.24, 0.1], [2.1, 0.96, 5.49], [3.03, 9.49, 6.18], [3.27, 9.41, 9.37], [10.38, 10.19, 3.93], [10.29, 10.21, 6.89], [5.77, 10.13, 6.5], [5.05, 1.58, 6.4], [9.13, 6.45, 9.8], [10.14, 8.54, 0.24], [8.07, 9.12, 5.37]], "Ta": [[1.33, 5.09, 7.06], [1.45, 8.7, 1.96], [0.39, 8.06, 8.89], [6.49, 8.03, 9.21], [6.43, 6.19, 4.63], [5.1, 4.13, 1.78], [9.24, 4.28, 6.11], [1.82, 0.43, 11.15], [7.73, 6.42, 1.3], [5.23, 4.66, 7.9], [11.05, 5.08, 2.72], [4.54, 2.05, 10.91], [2.67, 6.91, 4.3], [7.08, 2.52, 4.02], [7.28, 0.13, 10.42], [8.65, 11.34, 1.66]]}}, "density": {"method": "The volume that VASP's r²SCAN+rVV10 gave after the learned potential's quench.", "known_error": "It was 4% from the measured density (root mean square) in 45 oxide glasses and dense films.", "g_per_cm3": 5.97}, "thermal_conductivity": {"method": "Calculated by the harmonic theory of Allen and Feldman, in r²SCAN+rVV10 without spin, by our plane-wave PAW DFT code. That relaxed the cell's atoms again at its volume, to 0.003 eV/Å, and found its force constants by perturbation theory, at 500 eV and Γ. They were interpolated to 4×4×4 wavevectors, with the long-ranged forces of the Born charges. A mode's diffusivity sums its couplings to the others by the heat flux, and we gave that sum's delta function a Gaussian's standard deviation of 1.2 meV, which is four spacings of the lower half of the modes. The modes have Bose–Einstein statistics, and the structure is frozen at every temperature. Anharmonicity, the long free paths of sound waves, any electrons' heat and a film's interfaces are left out.", "known_error": "It usually reads low, and it failed its check on films. For about 55 bulk oxide glasses at room temperature, it gave a median 0.8 of the measured value, and 0.65 to 1.1 for eight in ten. About a quarter of those were measured as diffusivities, which we multiplied by our own heat capacities. For 19 oxide and nitride films the median was 0.8 too, but that range was 0.5 to 1.6, and it predicted the changes between one laboratory's films no better than assuming none. In–Zn and In–Ga–Zn oxides read 0.45 to 0.75, and no oxide of Hf or Zr could be checked. Other temperatures are nearly unchecked, and the cold values can be much lower still, as Si₃N₄'s was at 100 K.", "cautions": ["Some of these results are doubtful; see the notes after them."], "at_300_k_w_per_m_k": 0.65, "along_x_y_and_z_at_300_k_w_per_m_k": [0.674, 0.626, 0.651], "by_temperature_w_per_m_k": {"100 K": 0.35, "150 K": 0.465, "200 K": 0.545, "250 K": 0.605, "300 K": 0.65, "400 K": 0.712, "500 K": 0.75, "600 K": 0.774}, "notes_on_the_results": {"cautions": ["In this cell, some interpolated modes away from Γ are imaginary, and are left out."]}}, "dielectric_response": {"method": "Perturbation theory in r²SCAN+rVV10 by our DFT code, on a shifted 2×2×2 mesh, with the ions' part from the harmonic modes at Γ. One soft mode can dominate that part in a cell.", "known_error": "These weren't themselves checked against measurements. In 356 oxide cells both constants were a median 2% above those of a method in VASP, whose static constant erred by about 25% against measured oxides. That one was 1.6 to 1.8 times too high for five of nine films with much La or Zr, and only 0.4 to 0.6 of the four highest measured constants, those of Nb₂O₅, SrTa₂O₆, LaLuO₃ and a bismuth borate.", "electronic_dielectric_constant": 3.52, "static_dielectric_constant": 13.9, "mean_born_charges_e": {"Hf": 4.74, "O": -2.21, "Si": 3.74, "Ta": 5.9}}, "run_times": ["r²SCAN+rVV10 relaxation, perturbation theory with a field and Allen–Feldman sums in our DFT code (104 atoms): 649 s on 16 vCPUs (AMD EPYC)."]}